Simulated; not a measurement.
{"film": "W", "face": "W(110)", "precursor": "W(CH3)6", "co_reactants": ["HCHO"], "about": "A calculated cycle of thermal atomic layer deposition (ALD), in growth on one face of the film itself, so it says nothing of nucleation on another material. Its values are calculated, and use a measurement only where they say so. The precursor and the process may never have been tried, and volatility wasn't calculated. * marks an adsorbed species, (g) a gas and (s) a solid. Formulas show which atoms are joined, and no multiple bonds.", "caveat": "In rev-vdW-DF2's tests of this slab with Cl, CO and an adatom, a finer k-mesh than the energies' moved an energy of adsorption by up to 0.04 eV (2.1%), a wider cell (where the site was the same) by 0.010 eV (0.5%), and more held layers by 0.02 eV (0.8%), where the percentages are of those energies' mean size.", "series": ["Thermal ALD on W(110) with HCHO, in which the metal's precursor changes", "Thermal ALD on W(110) from W(CH3)6, in which the co-reactant changes", "Thermal ALD from W(CH3)6 and HCHO, in which the film or its face changes"], "conditions": "W(CH3)6 at 10 Pa for 2 s, then HCHO at 100 Pa for 10 s, each followed by 5 s in vacuum.", "method": {"slab": "The slab was cut from the crystal at rev-vdW-DF2's lattice (a = 3.172 Å), and is 6.7 Å thick, with its lowest 50% of atoms held.", "dft": "Plane-wave PAW DFT in our DFT code. Each adsorbed fragment and each step was calculated alone on a slab about 11 to 14 Å wide. Learned potentials proposed poses and paths, and rev-vdW-DF2 gave the structures and the adsorbates' harmonic vibrations. r²SCAN+rVV10, optB88-vdW and RPBE are single points on those. optB88-vdW is close kin to rev-vdW-DF2, so their agreement shows little. RPBE has no dispersion, and can leave a molecule unbound on those structures, which acts as a false barrier to its landing, so its kinetics means little for bulky precursors.", "network": "The steps were listed by rule: the loss of each ligand, the scissions of small fragments, chosen transfers of H and of ligands, and the ways to volatile products. A step outside that list may be faster. A metal complex or silane that any of our cycles doses is taken only in the pose in which it lands, even where a step makes it on the face. Some have a form that is lower by 0.2 to about 2 eV, so such a step can be far too slow. No step here joins C* to C2*, which can matter. ", "rates": "Harmonic transition-state theory, on the adsorbates' own modes less a saddle's lowest, with those under 50 cm⁻¹ raised to that, and ideal gases with their full entropy. There's no tunnelling, and equivalent paths count once. Diffusion and a molecule's landing in its adsorbed state are assumed to have no barrier. An atom joins or leaves a solid, with no barrier, as a bare adatom. On a flat face a lone one usually lies well above the solid, so the last ligand may leave more easily at a real step or island. A metal atom can also do so with one of the face's O, as at a kink, and in a further run with one halogen. Either can give etching, which may or may not be real. Where DFT's layers of a compound film's own elements, or of Al or Zn, gather into islands, atoms also pass straight between those and the solids, which can speed etching as well as growth, though a step's values are a lone adatom's. Other atoms first have to leave theirs.", "simulation": "Our own mean-field rate equations, with 15 sites a nm² and nothing fitted to measurements, ran from the clean face for up to 100 cycles. Residues can go on building up for thousands, so even a growth that isn't marked as still changing may later fall, or stop. By-products never return, one with a metal, Si or B but no C or H leaves no faster than its vapour pressure in that functional allows (where it isn't also a reactant, and the calculated solids and 100 Pa of O2 can make it up; RPBE's is often many powers of ten above the others', and can give false etching), and the face keeps its structure. In a cycle, residues stay on top and block the face, and a solid that their chemical potentials favour is only noted. The precursor was also run by itself, on the steps that all its cycles on this face share, and once more with its metal's carbides, nitrides, oxides and phosphides free to grow and one atomic layer of the film within reach. Any carbon of its own can also become graphite, with no barrier, in a third such run, and in no other. In those three its own O, and its N except on a nitride, are crowded as its other fragments are. No other solid has a surface of its own, so the model can miss the growth of an oxide that ends a real window. The cycles ended sooner only where they repeated exactly, or were very slow to integrate. Any others are marked as still changing if their deposit varied by over 5% plus 0.005 atoms a nm² in the last 30, unless they swing. A swing's mean can depend on the time steps. Bare foreign adatoms that are under 1e-20 a site name no solid, unless the face also holds islands of them, or bare carbon chains.", "crowding": "A fragment's binding weakens as in DFT's layers of it, or of one with the same two or more atoms other than H, and steeply beyond the densest, which a small cell can make too sharp for a large ligand. Any other, and NH3, is raised by the layer's spreading pressure times its van der Waals footprint, and if it's volatile by at most its binding. Any attraction in DFT's layers is left out, unless single atoms gather into islands. A gas with a calculated vapour pressure counts as volatile above 1e-4 Pa, a sharp switch that can itself start or stop the growth. Only this cycle's own layers lend their curves, so another cycle on this face may crowd the same fragment differently. A molecule that may lie on top of the layer takes almost no room, so one that evaporates slowly can pile up past a layer. A metal complex's saddle is raised as its reactants are, and any other by the mean of its two sides. There are no hydrogen bonds between unlike species, so NH3 and H2O are hindered too much. In 5678 of our rev-vdW-DF2 calculations of a fragment or a saddle in a layer of another, made after this rule was chosen, the mean rise was 0.52 eV, and 0.80 eV by this rule, whose mean error was 0.50 eV (77% of the rises' mean size). 40% of those layers were of O, CO, Cl or F, and 75% on pure metals. A full layer can jam, since a step's products need their whole size in it, which can give a false lack of growth. Growth can be very sensitive to those sizes: making one residue 7% smaller cut one cycle's a hundredfold, and giving fragments that differ only in H their own sizes, in place of one, moved some onsets by over 200 K, in several functionals alike. The model also assumes that H crowds only H, that bare metal atoms crowd only each other, that a co-reactant's own O, N, halogen, Si, B, Al or Zn species crowd only each other (but for O beside a halide or oxide precursor), and that all the rest crowd each other. In DFT's layers those groups do crowd each other. The assumption stands in for a real layer's defects and for reactions on top of it, so the groups' amounts can add up to more than a real face holds. One further run has a single group."}, "checks_against_measurements": ["This model missed our pass mark against published processes (70% of each outcome right, and temperatures within 50 K, better than guessing their median and 75% in order). So did an earlier version, whose cases guided its changes. It ran at its own doses, on flat faces, and is fitted to no case, but wasn't built blind to any. Growth counted, self-limited or not, at any temperature that the paper tried, unless one foreign solid stayed favoured. The figures are rev-vdW-DF2's. Its new cases are too few for a pass. Of 6 processes that grew the metal, it grew it in 3, but all of those are just old cases with one more dose. In 6 that grew an oxide or a nitride, it grew no metal, but nothing else either. For 7 precursors, its temperatures of decomposition were a mean 219 K from the published ones (42% of the absolute temperature; +162 K with its sign), or 120 K (23%; +40 K) if their carbon can become graphite, against 85 K for guessing their median. Many of the published ones are only upper bounds, and one is disputed. On the old cases, which are no test of the changes, it grew the metal in 19 of the 24 that did (RPBE in 4, and rev-vdW-DF2 in 2 if every adsorbate crowds every other), and wrongly in 3 of the 11 that didn't. It was off by 78 K (16%; +58 K) in 18 lowest reported temperatures of growth, against 47 K for guessing, and by 267 K (50%; +255 K) in 8 of decomposition, or 126 K (24%; +37 K) with graphite, against 86 K. Temperatures outside 50 to 650 °C count as those ends, and without graphite 9 of the 15 precursors didn't decompose below 650 °C. Most of the processes that grew the metal burn the ligands of Ru, Rh or Ir, and none confirms the model's growth from a chloride, or of a silicide or an aluminide.", "The model also missed our pass mark on published processes for Co, Cu, Ni, Pt, W and four nitrides, with no silicide or aluminide among them. They were listed beforehand, but the model was then changed after runs on closely related cycles, and a few weren't calculated. In rev-vdW-DF2 it grew the metal in 13 of 15 that did (7 if every adsorbate crowds every other, and 4 in RPBE), though two of those were only a Cu precursor's own decomposition. The count stayed at 13 until more of nitrogen's steps were added, which made it 14, but that came after these results had been seen, so the gain is no test. It grew the metal in just 2 of 12 more that had been set aside as poorer tests. It grew a conducting nitride in 2 of 10 that did, and only from 450 °C. Of 28 that gave an oxide, another nitride or nothing, it wrongly grew the conductor in 11 (4 with that crowding), and nothing in 14. With O₂ or O₃ as the only co-reactant, all 12 processes of Co, Cu, Ni and W really gave oxides, but it gave the metal in 7. It was off by a mean 122 K (23% of the absolute temperature; +89 K with its sign) in 11 lowest reported temperatures of growth, most of all on the nitrides, against 79 K for guessing their median. In 11 temperatures of decomposition, many only bounds and none on Cu or Ni, it was off by 264 K (51%; +264 K), or 135 K (26%; +84 K) with graphite, against 66 K. Those figures count as 650 °C the 2 that didn't grow below that, and the 7 that didn't decompose (1 with graphite).", "Against the tabulated enthalpies of 26 whole reactions of 12 precursors (halides, carbonyls and RuO₄), for each molecule of precursor, the mean absolute error was 1.57 eV (47% of the mean size) in rev-vdW-DF2, 1.59 (47%) in r²SCAN+rVV10, 1.94 (57%) in optB88-vdW and 1.76 (52%) in RPBE. Every one was too far uphill in every method, so the methods' spread doesn't show this error. VASP repeated three of them in all but RPBE, and was a further 0.05 to 0.36 eV uphill (2% to 13% of the error). In rev-vdW-DF2, 93 differences between them of over 0.3 eV (5.1 on average) were 15% off, and 95% had the right sign. So rev-vdW-DF2 missed our pass mark (0.5 eV and 15%). For 3 that burn two precursors' ligands, the mean absolute error was 5.53 eV (8.9% of the mean size) in rev-vdW-DF2, 4.46 (7.1%) in r²SCAN+rVV10, 5.67 (9.1%) in optB88-vdW and 4.88 (7.8%) in RPBE. So rev-vdW-DF2 missed our pass mark (the same).", "Against 15 barriers of small molecules on Ru, Rh, Ir and NiAl, derived from measurements (three are those of functionals that match molecular beams, one of them RPBE), the mean absolute error was 0.41 eV (46% of the mean size) in rev-vdW-DF2, 0.50 (55%) in r²SCAN+rVV10, 0.35 (39%) in optB88-vdW and 0.16 (18%) in RPBE. On average rev-vdW-DF2 put the 7 from the gas 0.56 eV (77%) too low, the 5 splittings on the surface 0.29 eV (31%) too low and the 3 recombinations 0.28 eV (22%) too high. In rev-vdW-DF2, 29 differences between them of over 0.2 eV (0.87 on average) were 58% off, and 86% had the right sign. So rev-vdW-DF2 missed our pass mark (0.2 eV and 25%, with differences under 50% off and 85% right in sign). RPBE met it. Trends between faces are barely tested. No measured case had a halogen, a precursor or a large ligand, or was on Mo or a silicide.", "Against 9 binding energies of H, O and small molecules on Ru, Rh and Ir, derived from measurements, the mean absolute error was 0.33 eV (29% of the mean size) in rev-vdW-DF2, 0.49 (43%) in r²SCAN+rVV10, 0.33 (29%) in optB88-vdW and 0.29 (25%) in RPBE. In rev-vdW-DF2, all of them were too strong. RPBE's error is mostly that of NH₃ and two alkanes, which it binds too weakly or not at all. In rev-vdW-DF2, 7 differences between them of over 0.2 eV (0.61 on average) were 25% off, and 100% had the right sign. So rev-vdW-DF2 missed our pass mark (0.2 eV and 25%, with differences under 50% off and 85% right in sign). Trends between faces are barely tested. No measured case had a halogen, a precursor or a large ligand, or was on Mo or a compound."], "this_network": {"fragments": 42, "steps": {"with a saddle": 65, "with no saddle on their lowest proposed path": 1, "with an estimated top": 3}, "layers": 10}, "how_steps_are_given": "Each functional's list is the reaction energy and the barrier (electronic, in eV), and log10 of the rate constant per second at 200, 300 and 400 °C. All are for the bare face, and count from reactants that lie apart, so crowding changes them. A rate is the constant times each reactant's coverage, and a landing's is for one site at its dose's pressure. The bonds and the prefactor are rev-vdW-DF2's, and the prefactor goes with the electronic barrier at 300 °C. The lists of fastest steps rank only scissions, chosen transfers and desorption, and not additions or most other reverse steps, which may be faster.", "cycle": {"simulation": "rev-vdW-DF2's at 475 °C", "outcome": "self-limited growth, with solid WC favoured", "its last cycle's balance for each W atom, to two figures, without traces but with side reactions, which an endless supply of gas can make huge": "W(CH3)6(g) + 2.1e+06 HCHO(g) → W(s) + 12 CO2(g) + 8.9 C2H2(g) + 2.1e+06 CO(g) + 2.1e+06 H2(g)", "doubt": "For its gases to leave at 475 °C, the model's crowding has to weaken their binding: C2H2's by at least 1.8 eV. On a real face they may stay, or react in another way.", "route": "One closed route along that cycle's net flows, for one unit of W. Others run beside it, so its net reaction needn't be the balance.", "net": {"reaction": "W(CH3)6(g) + 3 HCHO(g) → W(s) + 3 C2H2(g) + 3 CO(g) + 9 H2(g)", "electronic energy, and free energy at 200, 300 and 400 °C with each gas at 1 bar, in eV": {"rev-vdW-DF2": [7.52, -0.99, -2.4, -3.82], "r²SCAN+rVV10": [8.61, 0.1, -1.31, -2.73], "optB88-vdW": [7.39, -1.12, -2.52, -3.95], "RPBE": [6.85, -1.66, -3.07, -4.49]}, "agreement": "The functionals agree on the sign at 300 °C, where they differ by up to 1.76 eV, or 76% of its mean size.", "by_other_methods": {"about": "Enthalpy at 298 K, partly from measurement. The gases and the solid's free atoms are in each method, in Gaussians, with rev-vdW-DF2's vibrations. The atoms condense by their elements' measured enthalpies of sublimation (CRC Handbook, 2000), and a compound forms from its elements in rev-vdW-DF2. It has no spin–orbit coupling, whose lowering of a heavy atom would put deposition further downhill. No rate or simulation uses it. Against the tabulated enthalpies of 12 reductions of gaseous halides and oxides by H₂, the mean absolute error was 0.46 eV (20% of the mean size) in ωB97M-V, 0.55 (23%) in ωB97M(2) and 0.35 (15%) in CCSD(T). So ωB97M-V missed our pass mark (0.5 eV and 15%). On the 26 reactions by which the slabs' methods were checked, the mean absolute error was 0.72 eV (21% of the mean size) in ωB97M-V, 0.85 (25%) in ωB97M(2) and 0.32 (9.4%) in CCSD(T). On the 3 that burn ligands, the mean absolute error was 1.68 eV (2.7% of the mean size) in ωB97M-V, 1.68 (2.7%) in ωB97M(2) and 0.32 (2.1%) in CCSD(T) (on the 1 that gave a value). No scored case had Rh or Ir.", "enthalpy_at_25_°C_eV": {"CCSD(T)": 4.42, "ωB97M-V": 4.77, "ωB97M(2)": 5.07}}}, "doses": [{"dose": "W(CH3)6", "sum": "W(CH3)6(g) → W(s) + 9 H2(g) + 3 C2*", "steps": [{"step": "W(CH3)6(g) → W(CH3)6*", "rev-vdW-DF2": [-0.84, 0.0, 3.7, 3.6, 3.6], "r²SCAN+rVV10": [-1.05, 0.0, 3.7, 3.6, 3.6], "optB88-vdW": [-0.88, 0.0, 3.7, 3.6, 3.6], "RPBE": [0.32, 0.32, -3.2, -2.5, -2.0]}, {"step": "W(CH3)6* → W(CH3)5* + CH3*", "rev-vdW-DF2": [-4.26, 0.04, 11.7, 11.7, 11.8], "r²SCAN+rVV10": [-4.71, 0.02, 12.0, 12.0, 12.0], "optB88-vdW": [-3.77, 0.09, 11.2, 11.3, 11.4], "RPBE": [-3.08, 0.17, 10.4, 10.6, 10.8], "bonds_at_the_saddle": "W–C 2.31 Å", "log10_prefactor": 12.1}, {"step": "W(CH3)5* → W(CH3)4* + CH3*", "note": "Its lowest proposed path had no saddle. Any further barrier is the height of a pose on that path over the lowest one.", "rev-vdW-DF2": [-0.69, 0.07, 12.4, 12.5, 12.6], "r²SCAN+rVV10": [-0.83, 0.05, 12.6, 12.6, 12.7], "optB88-vdW": [-0.68, 0.04, 12.6, 12.7, 12.7], "RPBE": [-0.68, 0.0, 13.0, 13.0, 13.0], "log10_prefactor": 13.1}, {"step": "W(CH3)4* → W(CH3)3* + CH3*", "rev-vdW-DF2": [-0.65, 0.05, 12.5, 12.6, 12.7], "r²SCAN+rVV10": [-0.73, 0.03, 12.7, 12.8, 12.8], "optB88-vdW": [-0.64, 0.06, 12.5, 12.5, 12.6], "RPBE": [-0.88, 0.04, 12.6, 12.7, 12.7], "bonds_at_the_saddle": "W–C 2.95 Å", "log10_prefactor": 13.0}, {"step": "W(CH3)3* → W(CH3)2* + CH3*", "rev-vdW-DF2": [-0.95, 0.19, 10.7, 11.0, 11.3], "r²SCAN+rVV10": [-1.1, 0.2, 10.6, 10.9, 11.2], "optB88-vdW": [-0.83, 0.18, 10.8, 11.1, 11.4], "RPBE": [-0.74, 0.22, 10.4, 10.8, 11.1], "bonds_at_the_saddle": "W–C 2.71 Å", "log10_prefactor": 12.7}, {"step": "W(CH3)2* → W(CH2)(CH3)* + H*", "rev-vdW-DF2": [-0.2, 0.4, 10.0, 10.6, 11.0], "r²SCAN+rVV10": [-0.32, 0.43, 9.7, 10.3, 10.8], "optB88-vdW": [-0.07, 0.43, 9.7, 10.3, 10.8], "RPBE": [-0.02, 0.44, 9.6, 10.2, 10.7], "bonds_at_the_saddle": "C–H 1.62 Å", "log10_prefactor": 14.1}, {"step": "W(CH2)(CH3)* → W(CH3)* + CH2*", "rev-vdW-DF2": [0.05, 0.59, 8.0, 9.2, 10.0], "r²SCAN+rVV10": [0.03, 0.58, 8.1, 9.3, 10.1], "optB88-vdW": [-0.04, 0.51, 8.9, 9.9, 10.6], "RPBE": [-0.25, 0.35, 10.6, 11.3, 11.8], "bonds_at_the_saddle": "W–C 2.98 Å", "log10_prefactor": 14.4}, {"step": "W(CH3)* → W(CH2)* + H*", "rev-vdW-DF2": [-0.41, 0.39, 8.5, 9.0, 9.4], "r²SCAN+rVV10": [-0.53, 0.47, 7.7, 8.3, 8.8], "optB88-vdW": [-0.24, 0.49, 7.5, 8.1, 8.6], "RPBE": [0.02, 0.7, 5.2, 6.3, 7.1], "bonds_at_the_saddle": "C–H 1.56 Å", "log10_prefactor": 12.5}, {"step": "W(CH2)* → W* + CH2*", "rev-vdW-DF2": [-0.39, 0.22, 10.5, 10.8, 11.1], "r²SCAN+rVV10": [-0.41, 0.2, 10.6, 11.0, 11.2], "optB88-vdW": [-0.41, 0.21, 10.5, 10.9, 11.2], "RPBE": [-0.43, 0.22, 10.4, 10.8, 11.1], "bonds_at_the_saddle": "W–C 3.13 Å", "log10_prefactor": 12.8}, {"step": "CH3* → CH2* + H*", "times": "4", "rev-vdW-DF2": [-0.43, 0.58, 8.4, 9.3, 10.0], "r²SCAN+rVV10": [-0.52, 0.62, 8.0, 8.9, 9.6], "optB88-vdW": [-0.39, 0.6, 8.1, 9.1, 9.7], "RPBE": [-0.39, 0.62, 8.0, 9.0, 9.7], "bonds_at_the_saddle": "C–H 1.69 Å", "log10_prefactor": 14.4}, {"step": "CH2* → CH* + H*", "times": "6", "rev-vdW-DF2": [-0.88, 0.18, 11.9, 12.1, 12.2], "r²SCAN+rVV10": [-1.08, 0.09, 12.8, 12.9, 12.9], "optB88-vdW": [-0.86, 0.22, 11.4, 11.7, 11.9], "RPBE": [-0.92, 0.15, 12.2, 12.3, 12.5], "bonds_at_the_saddle": "C–H 1.46 Å", "log10_prefactor": 13.7}, {"step": "CH* → C* + H*", "times": "6", "rev-vdW-DF2": [0.11, 1.28, 0.6, 2.8, 4.4], "r²SCAN+rVV10": [0.01, 1.27, 0.7, 2.9, 4.4], "optB88-vdW": [0.17, 1.33, 0.1, 2.3, 4.0], "RPBE": [0.25, 1.32, 0.2, 2.5, 4.1], "bonds_at_the_saddle": "C–H 1.58 Å", "log10_prefactor": 14.1}, {"step": "2 C* → C2*", "times": "3", "rev-vdW-DF2": [-0.17, 1.71, -4.8, -1.7, 0.5], "r²SCAN+rVV10": [-0.07, 1.87, -6.5, -3.1, -0.7], "optB88-vdW": [-0.24, 1.65, -4.1, -1.1, 1.0], "RPBE": [-0.37, 1.5, -2.5, 0.2, 2.2], "bonds_at_the_saddle": "C–C 2.04 Å", "log10_prefactor": 13.4}, {"step": "2 H* → H2*", "times": "9", "rev-vdW-DF2": [1.03, 1.07, 2.5, 4.6, 6.0], "r²SCAN+rVV10": [1.21, 1.23, 0.6, 3.0, 4.8], "optB88-vdW": [1.0, 1.05, 2.8, 4.7, 6.1], "RPBE": [1.01, 1.06, 2.7, 4.7, 6.1], "bonds_at_the_saddle": "H–H 1.05 Å", "log10_prefactor": 14.0}, {"step": "H2* → H2(g)", "times": "9", "rev-vdW-DF2": [0.43, 0.43, 10.3, 11.0, 11.5], "r²SCAN+rVV10": [0.58, 0.58, 8.8, 9.7, 10.4], "optB88-vdW": [0.37, 0.37, 11.0, 11.5, 11.9], "RPBE": [0.25, 0.25, 12.2, 12.6, 12.8], "log10_prefactor": 14.8}, {"step": "W* → W(s)", "reaction_energy_eV": {"rev-vdW-DF2": -1.3, "r²SCAN+rVV10": -1.36, "optB88-vdW": -1.22, "RPBE": -1.2}}]}, {"dose": "HCHO", "sum": "3 HCHO(g) + 3 C2* → 3 C2H2(g) + 3 CO(g)", "steps": [{"step": "HCHO(g) → HCHO*", "times": "3", "rev-vdW-DF2": [-2.47, 0.0, 5.2, 5.1, 5.1], "r²SCAN+rVV10": [-2.85, 0.0, 5.2, 5.1, 5.1], "optB88-vdW": [-2.38, 0.0, 5.2, 5.1, 5.1], "RPBE": [-1.67, 0.0, 5.2, 5.1, 5.1]}, {"step": "HCHO* → HCO* + H*", "times": "3", "rev-vdW-DF2": [-0.59, 0.33, 10.6, 11.0, 11.4], "r²SCAN+rVV10": [-0.68, 0.34, 10.5, 11.0, 11.4], "optB88-vdW": [-0.57, 0.37, 10.2, 10.7, 11.1], "RPBE": [-0.58, 0.35, 10.4, 10.9, 11.3], "bonds_at_the_saddle": "C–H 1.61 Å", "log10_prefactor": 14.0}, {"step": "HCO* → CH* + O*", "times": "3", "rev-vdW-DF2": [-1.98, 0.18, 11.6, 11.9, 12.1], "r²SCAN+rVV10": [-2.2, 0.19, 11.4, 11.7, 12.0], "optB88-vdW": [-1.98, 0.15, 11.8, 12.1, 12.3], "RPBE": [-1.97, 0.18, 11.5, 11.8, 12.1], "bonds_at_the_saddle": "C–O 1.81 Å", "log10_prefactor": 13.4}, {"step": "C2* + O* → CCO*", "times": "3", "rev-vdW-DF2": [2.29, 2.89, -17.4, -12.1, -8.3], "r²SCAN+rVV10": [2.57, 3.2, -20.7, -14.8, -10.6], "optB88-vdW": [2.31, 2.9, -17.4, -12.1, -8.3], "RPBE": [2.12, 2.87, -17.2, -11.9, -8.1], "bonds_at_the_saddle": "C–O 1.58 Å", "log10_prefactor": 13.4}, {"step": "CCO* → CO* + C*", "times": "3", "rev-vdW-DF2": [-0.27, 0.83, 4.9, 6.5, 7.6], "r²SCAN+rVV10": [-0.43, 0.89, 4.3, 6.0, 7.1], "optB88-vdW": [-0.26, 0.77, 5.6, 7.0, 8.0], "RPBE": [-0.22, 0.62, 7.2, 8.3, 9.2], "bonds_at_the_saddle": "C–C 1.76 Å", "log10_prefactor": 13.8}, {"step": "CO* → CO(g)", "times": "3", "rev-vdW-DF2": [2.05, 2.05, -5.1, -1.4, 1.2], "r²SCAN+rVV10": [2.33, 2.33, -8.1, -3.9, -1.0], "optB88-vdW": [1.95, 1.95, -4.0, -0.5, 1.9], "RPBE": [1.52, 1.52, 0.5, 3.2, 5.1], "log10_prefactor": 16.6}, {"step": "CH* + C* → CHC*", "times": "3", "rev-vdW-DF2": [0.09, 1.43, -2.2, 0.4, 2.3], "r²SCAN+rVV10": [0.22, 1.57, -3.8, -0.8, 1.2], "optB88-vdW": [0.07, 1.4, -1.9, 0.7, 2.5], "RPBE": [0.01, 1.34, -1.3, 1.2, 3.0], "bonds_at_the_saddle": "C–C 2.01 Å", "log10_prefactor": 13.0}, {"step": "CHC* + H* → C2H2*", "times": "3", "rev-vdW-DF2": [0.01, 1.15, 1.4, 3.6, 5.1], "r²SCAN+rVV10": [0.11, 1.32, -0.4, 2.1, 3.8], "optB88-vdW": [-0.02, 1.16, 1.4, 3.5, 5.0], "RPBE": [-0.02, 1.19, 1.0, 3.2, 4.8], "bonds_at_the_saddle": "C–H 1.66 Å", "log10_prefactor": 13.7}, {"step": "C2H2* → C2H2(g)", "times": "3", "rev-vdW-DF2": [4.53, 4.53, -30.6, -22.2, -16.4], "r²SCAN+rVV10": [5.02, 5.02, -35.8, -26.5, -20.1], "optB88-vdW": [4.32, 4.32, -28.4, -20.5, -14.9], "RPBE": [3.84, 3.84, -23.3, -16.2, -11.3], "log10_prefactor": 17.6}]}]}, "competing_reactions": {"fastest_steps_of_each_reactant_and_ligand": {"W(CH3)6*": [{"step": "W(CH3)6* → W(CH3)5* + CH3*", "values": "as above"}, {"step": "W(CH3)6* → W(CH2)(CH3)5* + H*", "rev-vdW-DF2": [-3.23, 0.41, 9.3, 9.9, 10.2], "r²SCAN+rVV10": [-3.65, 0.43, 9.1, 9.7, 10.1], "optB88-vdW": [-2.73, 0.47, 8.7, 9.3, 9.8], "RPBE": [-1.92, 0.58, 7.5, 8.3, 9.0], "bonds_at_the_saddle": "C–H 1.49 Å", "log10_prefactor": 13.5}, {"step": "W(CH3)6* + H* → W(CH3)5* + CH4*", "note": "Its top isn't a converged saddle, but is held where a learned potential's was. In DFT further bonds parted beyond its top.", "rev-vdW-DF2": [-3.4, 0.3, 9.3, 9.8, 10.2], "r²SCAN+rVV10": [-3.56, 0.31, 9.2, 9.7, 10.1], "optB88-vdW": [-3.08, 0.32, 9.1, 9.7, 10.1], "RPBE": [-2.66, 0.39, 8.3, 9.0, 9.5], "log10_prefactor": 12.5}, {"step": "W(CH3)6* → W(CH3)6(g)", "rev-vdW-DF2": [0.84, 0.84, 7.5, 9.0, 10.0], "r²SCAN+rVV10": [1.05, 1.05, 5.2, 7.1, 8.4], "optB88-vdW": [0.88, 0.88, 7.1, 8.7, 9.7], "RPBE": [-0.32, 0.0, 13.0, 13.1, 13.1], "log10_prefactor": 16.4}], "HCHO*": [{"step": "HCHO* → HCO* + H*", "values": "as above"}, {"step": "HCHO* → CH2* + O*", "rev-vdW-DF2": [-1.69, 0.31, 10.3, 10.8, 11.2], "r²SCAN+rVV10": [-1.81, 0.35, 9.9, 10.5, 10.9], "optB88-vdW": [-1.68, 0.29, 10.4, 10.9, 11.3], "RPBE": [-1.63, 0.32, 10.2, 10.7, 11.1], "bonds_at_the_saddle": "C–O 1.86 Å", "log10_prefactor": 13.5}, {"step": "HCHO* → HCHO(g)", "rev-vdW-DF2": [2.47, 2.47, -8.6, -4.1, -1.0], "r²SCAN+rVV10": [2.85, 2.85, -12.6, -7.4, -3.8], "optB88-vdW": [2.38, 2.38, -7.6, -3.3, -0.3], "RPBE": [1.67, 1.67, 0.0, 3.0, 5.1], "log10_prefactor": 17.6}], "CH3*": [{"step": "CH3* → CH2* + H*", "values": "as above"}, {"step": "CH3* → CH3(g)", "rev-vdW-DF2": [2.71, 2.71, -11.5, -6.5, -3.1], "r²SCAN+rVV10": [2.76, 2.76, -11.9, -6.9, -3.4], "optB88-vdW": [2.58, 2.58, -10.0, -5.3, -2.1], "RPBE": [2.09, 2.09, -4.8, -1.1, 1.5], "log10_prefactor": 17.3}]}, "the_precursor_alone": {"about": "One dose and purge of the precursor on the clean face at 400 °C, in rev-vdW-DF2's simulation.", "gases_given_off_less_taken_up_per_nm2": {"H2(g)": 21, "W(CH3)6(g)": -2.3, "CH4(g)": 0.006}, "left_on_each_nm2": {"C2*": 7.0}, "one_of_its_routes": "W(CH3)6(g) → W(s) + 9 H2(g) + 3 C2*", "steps": [{"step": "W(CH3)6(g) → W(CH3)6*", "values": "as above"}, {"step": "W(CH3)6* → W(CH3)5* + CH3*", "values": "as above"}, {"step": "W(CH3)5* → W(CH3)4* + CH3*", "values": "as above"}, {"step": "W(CH3)4* → W(CH3)3* + CH3*", "values": "as above"}, {"step": "W(CH3)3* → W(CH3)2* + CH3*", "values": "as above"}, {"step": "W(CH3)2* → W(CH2)(CH3)* + H*", "values": "as above"}, {"step": "W(CH2)(CH3)* → W(CH3)* + CH2*", "values": "as above"}, {"step": "W(CH3)* → W(CH2)* + H*", "values": "as above"}, {"step": "W(CH2)* → W* + CH2*", "values": "as above"}, {"step": "CH3* → CH2* + H*", "times": "4", "values": "as above"}, {"step": "CH2* → CH* + H*", "times": "6", "values": "as above"}, {"step": "CH* → C* + H*", "times": "6", "values": "as above"}, {"step": "2 C* → C2*", "times": "3", "values": "as above"}, {"step": "2 H* → H2*", "times": "9", "values": "as above"}, {"step": "H2* → H2(g)", "times": "9", "values": "as above"}, {"step": "W* → W(s)", "values": "as above"}]}, "by_thermodynamics": {"about": "Each reactant's most favourable overall reaction by itself or with the film, whatever its rate, among the calculated solids and this network's gases, by rev-vdW-DF2's free energy at 300 °C.", "W(CH3)6": {"reaction": "5 W(s) + W(CH3)6(g) → 6 WC(s) + 9 H2(g)", "electronic energy, and free energy at 200, 300 and 400 °C with each gas at 1 bar, in eV": {"rev-vdW-DF2": [-3.92, -9.65, -10.49, -11.33], "r²SCAN+rVV10": [-2.99, -8.71, -9.55, -10.39], "optB88-vdW": [-3.48, -9.2, -10.04, -10.88], "RPBE": [-1.57, -7.3, -8.13, -8.98]}, "agreement": "The functionals agree on the sign at 300 °C, where they differ by up to 2.36 eV, or 25% of its mean size."}, "HCHO": {"reaction": "1.362 W(s) + HCHO(g) → 0.02128 W17O47(s) + WC(s) + H2(g)", "electronic energy, and free energy at 200, 300 and 400 °C with each gas at 1 bar, in eV": {"rev-vdW-DF2": [-2.45, -2.29, -2.23, -2.17], "r²SCAN+rVV10": [-2.53, -2.37, -2.31, -2.25], "optB88-vdW": [-2.52, -2.36, -2.3, -2.24], "RPBE": [-1.68, -1.52, -1.45, -1.39]}, "agreement": "The functionals agree on the sign at 300 °C, where they differ by up to 0.86 eV, or 41% of its mean size."}}, "decomposition_in_the_gas": {"method": "Single points in Gaussian bases in our DFT code, on PBE0-D3(BJ) structures, for the single steps that a search with the learned potential OrbMol-v2 found likeliest. Saddles have transition-state theory's rates, and bonds that break without one a ceiling, from rejoining at every collision. The rates are for 10 Pa of the vapour in 100 Pa of N2, and are forward ones alone, so less is lost where the products rejoin. Surfaces, chains and routes of several steps aren't counted, and can be far faster. Against 5 measured rates of silanes' and aluminium alkyls' eliminations at high pressure, the rates were off by a mean factor of 18.1 in ωB97M-V, 19.8 in PBE0-D3(BJ) and 86.0 in r²SCAN-D4. As free-energy barriers, in ωB97M-V, 8 differences between them of over 0.2 eV (0.68 on average) were 29% off, and 100% had the right sign. So ωB97M-V missed our pass mark (tenfold, with differences under 50% off and 85% right in sign). No transition metal's rate was checked, nor the slowing at low pressure. These rates aren't in the simulation.", "W(CH3)6": {"fastest_at_400_°C": "W(CH3)6 → W(CH3)5 + CH3", "log10 of a ceiling on the calculated channels' forward rate per second at 200, 300 and 400 °C": {"ωB97M-V": [3.1, 5.5, 6.3], "PBE0-D3(BJ)": [3.7, 5.7, 6.4], "r²SCAN-D4": [4.3, 5.9, 6.5], "ωB97M(2)": [1.8, 4.8, 6.1], "CCSD(T)": [2.6, 5.3, 6.2]}}, "HCHO": {"fastest_at_400_°C": "HCHO → CO + H2", "log10 of the calculated channels' forward rate per second at 200, 300 and 400 °C": {"ωB97M-V": [-27.2, -20.6, -16.0], "PBE0-D3(BJ)": [-26.6, -20.1, -15.5], "r²SCAN-D4": [-25.1, -18.9, -14.5], "ωB97M(2)": [-28.1, -21.3, -16.5], "CCSD(T)": [-27.1, -20.5, -15.9]}}}}, "simulated_growth": {"about": "Simulated every 25 °C. Growth is the metal's atoms a nm² in the last cycle, and counts from 0.15. It's unlimited, as in chemical vapour deposition, if it's over 30 or if a dose of the precursor by itself still deposits over a quarter as much after 200 to 1,900 s of it, on the shared steps, which lack any traps or routes that this cycle's add. That deposit may then still be changing, by tenfold or more. What one reactant deposits otherwise is named at about that share, and etching is a net loss of the metal. Such rates assume an endless supply of gas. Self-limited growth needn't be saturated, since the cycle may clear the residues that stop a reactant by itself. A window is where growth is self-limited, the metal's share of the deposit is within 9 at.% of the film's, the precursor doesn't go on depositing with its residues, and no foreign solid is named. One is named only if it's favoured at the end of every dose (in unlimited growth, of the precursor's), among the elements and the incomplete set of compounds, nearly all binary, that were calculated. The face also has to hold over one atom a nm² of each of its foreign elements, even if only in whole ligands, so a solid may be favoured within a window too. Of several, the one that gains most for each of its atoms is named, though another may be more stable. All four functionals put every checked deposition from a halide, a carbonyl or RuO4 too far uphill, by about half of its enthalpy's mean size, so a lack of growth, or etching, may be false even where they agree.", "doubt": "The precursor's carbon has no sink in the model's main runs, so any that stays shuts the face, and limits the growth by assumption. A lack of deposition by the precursor alone, or a window's upper end, is therefore no sign that it's stable. In the other limit, if its carbon can also become graphite with no barrier, which may be too easy, the precursor alone first goes on depositing at 100 °C in rev-vdW-DF2. Only bare C atoms and chains become graphite, so any other fragments can jam the face, and delay that by over 100 K. In rev-vdW-DF2, r²SCAN+rVV10 and optB88-vdW the equations couldn't be integrated at some temperatures up to 400 °C, which count as giving no growth. Near or below the simulated amounts of O*, DFT's layers rebuild the face or react, so their saturation is unsure, and a real face may go on reacting.", "rev-vdW-DF2": {"outcomes": {"50 to 175 °C": "no growth of W, with solid C favoured", "200 to 325 °C": "the equations couldn't be integrated", "350 to 450 °C": "no growth of W, with solid WC favoured", "475 to 650 °C": "self-limited growth, with solid WC favoured"}, "°C": [100, 150, 350, 400], "W in a cycle": [0, 0, 0, 0.0092], "W from the precursor alone, with no sink for its carbon": [0, 0, 0, 0], "W from the precursor alone, if its residues can form solids, and its carbon graphite, with no barrier": [0.99, 6.3, 5.4, 5.5], "C left in broken ligands by its first dose": [14, 14, 14, 14], "at_400_°C_where_the_cycles_give_no_growth": {"left_on_each_nm2": {"O*": 14, "C2*": 7.0, "C*": 0.08}, "most_limiting_step": "C* + O* → CO*, in the dose and purge of HCHO. Its barrier on the bare face is 2.49 eV. Made ten times faster both ways, it raises the growth a few cycles later from 0.0092 to 0.065, the most of 29 tried that pile up no residue. Over the last 20 of 200 more cycles the mean growth is 0.065 with that haste, and 0.0092 without."}}, "r²SCAN+rVV10": {"outcomes": {"50 to 250 °C": "no growth of W, with solid C favoured", "275 to 425 °C": "the equations couldn't be integrated", "450 to 525 °C": "no growth of W, with solid WC favoured", "550 to 650 °C": "self-limited growth, with solid WC favoured"}, "°C": [100, 150, 200, 250], "W in a cycle": [0, 0, 0, 0], "W from the precursor alone, with no sink for its carbon": [0, 0, 0, 0], "W from the precursor alone, if its residues can form solids, and its carbon graphite, with no barrier": [0.026, 2.0, 8.6, 8.2], "C left in broken ligands by its first dose": [14, 14, 14, 14], "at_250_°C_where_the_cycles_give_no_growth": {"left_on_each_nm2": {"O*": 14, "C2*": 7.0, "H*": 5.0}}}, "optB88-vdW": {"outcomes": {"50 to 175 °C": "no growth of W, with solid C favoured", "200 to 300 °C": "the equations couldn't be integrated", "325 to 425 °C": "no growth of W, with solid C favoured", "450 °C": "self-limited growth, with solid WC favoured", "475 °C": "self-limited growth, with solid C favoured", "500 to 650 °C": "self-limited growth, with solid WC favoured"}, "°C": [100, 150, 350, 400], "W in a cycle": [0, 0, 0, 0.039], "W from the precursor alone, with no sink for its carbon": [0, 0, 0, 0], "W from the precursor alone, if its residues can form solids, and its carbon graphite, with no barrier": [0.73, 4.9, 4.4, 4.3], "C left in broken ligands by its first dose": [13, 14, 14, 14], "at_400_°C_where_the_cycles_give_no_growth": {"left_on_each_nm2": {"O*": 14, "C2*": 6.8, "C*": 0.18}, "most_limiting_step": "C* + O* → CO*, in the dose and purge of HCHO. Its barrier on the bare face is 2.45 eV. Made ten times faster both ways, it raises the growth a few cycles later from 0.039 to 0.18, the most of 30 tried that pile up no residue. Over the last 20 of 200 more cycles the mean growth is 0.18 with that haste, and 0.039 without."}}, "RPBE": {"outcomes": {"50 to 375 °C": "no growth of W, with solid C favoured", "400 to 575 °C": "no growth of W, with solid WC favoured", "600 to 650 °C": "no growth of W"}, "°C": [100, 150, 200, 250, 300, 350, 400], "W in a cycle": [0, 0, 0, 0, 0, 0, 0], "W from the precursor alone, with no sink for its carbon": [0, 0, 0, 0, 0, 0, 0], "W from the precursor alone, if its residues can form solids, and its carbon graphite, with no barrier": [0, 0, 0, 0, 0, 0, 0], "C left in broken ligands by its first dose": [0, 0, 0, 0, 0, 0, 0.0089], "at_400_°C_where_the_cycles_give_no_growth": {"left_on_each_nm2": {"O*": 14, "C2*": 6.8, "C*": 0.051}}}, "rev-vdW-DF2, if every adsorbate crowds every other": {"50 to 175 °C": "no growth of W, with solid C favoured", "200 to 650 °C": "no growth of W, with solid W17O47 favoured"}}, "one_simulated_cycle": {"about": "Cycle 4 of rev-vdW-DF2's simulation at 475 °C, on each nm². Only the largest amounts are given.", "doses": [{"dose": "W(CH3)6", "gases_given_off_less_taken_up": {"H2(g)": 2.1, "CO(g)": 0.55, "W(CH3)6(g)": -0.24}, "left_after_its_purge": {"O*": 12, "C2*": 6.7, "C*": 0.21}}, {"dose": "HCHO", "gases_given_off_less_taken_up": {"HCHO(g)": -500000, "H2(g)": 500000, "CO(g)": 500000, "CO2(g)": 2.8, "C2H2(g)": 2.1}, "left_after_its_purge": {"O*": 13, "C2*": 6.3, "C*": 0.22}}]}, "simulated_window_up_to_400_°C": {"rev-vdW-DF2": "none", "r²SCAN+rVV10": "none", "optB88-vdW": "none", "RPBE": "none", "agreement": "No functional has one.", "rev-vdW-DF2, if every adsorbate crowds every other": "none"}}